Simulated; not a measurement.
{"formula": "Sc7V9O24", "space_group": "P1", "property": "dielectric response", "method": {"name": "r²SCAN+U (U = 1 eV on V) finite displacements for the vibrations and the Born charges, by forces and Berry phases, and HSE06 perturbation theory for the electronic permittivity, at 0 K, in its magnetic order", "program": "dft", "known_error": "In our tests of this method on magnetic insulators in which HSE06 gave a value, most of them with a U, the electronic permittivity was typically 5% from the measured one (12 crystals, whose mean errors reached 10%), and the static one typically 7% (15, many measured at room temperature, whose mean errors reached 21%)."}, "notes": ["Perturbation theory here doesn't take r²SCAN with spin, so the electronic permittivity is HSE06's, on the same structure.", "The indices and the reflectance, at normal incidence, hold well below the gap and above the vibrations, and the polarisability is by Clausius and Mossotti's relation. A single permittivity is a mean over directions, and the single index and the reflectance follow from the mean electronic permittivity. The principal indices are listed lowest first, and the birefringence is their spread.", "Tensors have x along a and y in the plane of a and b, and a Born tensor is that of the atom at its site's listed position, with a row for each direction of the field. An element's sites are numbered in the structure's order.", "The listed frequencies are harmonic, at Γ and transverse, with each degenerate set given once. Stability away from Γ wasn't calculated.", "The static permittivity is for a cell that keeps its shape, so it leaves out any part from a piezoelectric strain.", "The remaining notes are on the crystal's structure and ground state.", "In our tests on oxides, the gap in r²SCAN with a U missed measured ones by 0.5 eV on average, and was about as often too wide as too narrow.", "r²SCAN+U can choose the wrong magnetic order, or give one to a crystal that really has none."], "caution": "Some of these results are doubtful; see the notes after them.", "structure": {"cell": {"a": 8.275, "b": 8.294, "c": 8.337, "alpha": 109.56, "beta": 109.8, "gamma": 108.78}, "sites": [["Sc", "1a", 0, 0, 0], ["Sc", "1a", 0.0405, 0.2144, 0.7518], ["Sc", "1a", 0.2498, 0.4637, 0.2855], ["Sc", "1a", 0.4938, 0.9976, 0.4994], ["Sc", "1a", 0.5287, 0.7836, 0.8189], ["Sc", "1a", 0.7466, 0.9583, 0.2851], ["Sc", "1a", 0.8196, 0.533, 0.7856], ["V", "1a", 0.0342, 0.7137, 0.2557], ["V", "1a", 0.0669, 0.4973, 0.5665], ["V", "1a", 0.2821, 0.7479, 0.0345], ["V", "1a", 0.286, 0.2492, 0.5353], ["V", "1a", 0.3151, 0.0295, 0.7827], ["V", "1a", 0.5314, 0.2784, 0.3124], ["V", "1a", 0.5671, 0.4929, 0.0681], ["V", "1a", 0.7802, 0.2508, 0.0401], ["V", "1a", 0.7881, 0.7426, 0.5316], ["O", "1a", 0.0099, 0.2604, -0.0016], ["O", "1a", 0.0136, 0.4954, 0.3151], ["O", "1a", 0.0157, 0.2185, 0.4906], ["O", "1a", 0.064, 0.9766, 0.7762], ["O", "1a", 0.0581, 0.4851, 0.8125], ["O", "1a", 0.0618, 0.7933, 0.0564], ["O", "1a", 0.2301, 0.9808, 0.5028], ["O", "1a", 0.2586, 0.2031, 0.2612], ["O", "1a", 0.2629, 0.7759, 0.787], ["O", "1a", 0.292, 0.7134, 0.2711], ["O", "1a", 0.3293, 0.5119, 0.5714], ["O", "1a", 0.3299, 0.2937, 0.8127], ["O", "1a", 0.5035, 0.6965, 0.0257], ["O", "1a", 0.5145, 0.0184, 0.2575], ["O", "1a", 0.5168, 0.5177, 0.2905], ["O", "1a", 0.5547, 0.0158, 0.7649], ["O", "1a", 0.5498, 0.287, 0.5774], ["O", "1a", 0.5456, 0.2291, 0.0674], ["O", "1a", 0.7396, 0.7394, 0.7533], ["O", "1a", 0.7491, 0.9756, 0.5454], ["O", "1a", 0.7744, 0.4727, -0.0041], ["O", "1a", 0.7922, 0.0247, 0.082], ["O", "1a", 0.8149, 0.505, 0.5158], ["O", "1a", 0.8297, 0.7479, 0.3082]], "relaxed_in": "r²SCAN+U (U = 1 eV on V)", "starting_structure": "a calculated one from the Materials Project"}, "values": {"static_permittivity": 14.2, "electronic_permittivity": 4.49, "ionic_permittivity": 9.74, "refractive_index": 2.12, "principal_refractive_indices": [2.103, 2.124, 2.133], "birefringence": 0.03, "reflectance_below_the_gap": 0.129, "electronic_polarisability_Å3_per_formula_unit": 56.8, "static_permittivity_tensor": [[14.7, -0.3, -0.2], [-0.3, 14.6, -0.3], [-0.2, -0.3, 13.4]], "electronic_permittivity_tensor": [[4.53, -0.02, -0.02], [-0.02, 4.52, 0.01], [-0.02, 0.01, 4.43]], "born_charges_e": [{"site": "Sc1", "mean": 3.93, "tensor": [[3.83, -0.32, -0.06], [-0.23, 4.0, 0.42], [0.06, 0.29, 3.96]]}, {"site": "Sc2", "mean": 3.89, "tensor": [[3.63, 0.05, -0.43], [0.15, 4.52, -0.27], [-0.08, -0.09, 3.52]]}, {"site": "Sc3", "mean": 3.87, "tensor": [[4.52, -0.52, 0.26], [-0.48, 3.86, -0.25], [-0.03, -0.2, 3.23]]}, {"site": "Sc4", "mean": 3.88, "tensor": [[4.15, 0.01, -0.49], [-0.18, 3.41, -0.2], [-0.59, -0.26, 4.08]]}, {"site": "Sc5", "mean": 3.87, "tensor": [[4.23, 0.21, 0.08], [0.42, 3.87, 0.4], [0.14, 0.31, 3.51]]}, {"site": "Sc6", "mean": 3.87, "tensor": [[3.52, -0.03, 0.48], [0.16, 3.94, -0.15], [0.38, -0.21, 4.16]]}, {"site": "Sc7", "mean": 3.87, "tensor": [[3.54, 0.47, 0.29], [0.36, 3.53, -0.44], [0.32, -0.29, 4.55]]}, {"site": "V1", "mean": 3.43, "tensor": [[3.7, 0.54, 0.14], [0.44, 3.54, 0], [0.07, -0.19, 3.05]]}, {"site": "V2", "mean": 3.41, "tensor": [[3.38, -0.19, -0.39], [-0.21, 3.26, 0.05], [-0.1, -0.08, 3.59]]}, {"site": "V3", "mean": 3.47, "tensor": [[4.19, 0.39, 0.01], [0.36, 2.34, 0.48], [-0.1, 0.44, 3.89]]}, {"site": "V4", "mean": 3.54, "tensor": [[4.12, -0.42, -0.31], [-0.51, 4.26, -0.2], [-0.35, -0.43, 2.26]]}, {"site": "V5", "mean": 3.42, "tensor": [[3.44, -0.17, 0.16], [-0.19, 3.41, -0.27], [0.16, 0.01, 3.41]]}, {"site": "V6", "mean": 3.44, "tensor": [[3.4, 0.37, 0.04], [0.33, 3.83, -0.23], [-0.18, -0.26, 3.09]]}, {"site": "V7", "mean": 3.23, "tensor": [[2.83, -0.19, -0.1], [0.13, 3.21, 0.44], [-0.01, 0.54, 3.64]]}, {"site": "V8", "mean": 3.49, "tensor": [[4.44, -0.33, 0.17], [-0.35, 3.77, 0.5], [0.26, 0.55, 2.26]]}, {"site": "V9", "mean": 3.45, "tensor": [[2.34, -0.26, -0.52], [-0.31, 4.18, -0.22], [-0.48, -0.12, 3.82]]}, {"site": "O1", "mean": -2.59, "tensor": [[-3.11, 0.08, 0.44], [-0.08, -2.17, 0.09], [0.42, -0.01, -2.48]]}, {"site": "O2", "mean": -2.33, "tensor": [[-1.94, -0.12, 0.09], [0.21, -2.42, 0.49], [-0.01, 0.5, -2.62]]}, {"site": "O3", "mean": -2.52, "tensor": [[-2.42, 0, -0.13], [-0.14, -2.96, -0.47], [-0.28, -0.34, -2.18]]}, {"site": "O4", "mean": -2.4, "tensor": [[-2.92, -0.4, 0.24], [-0.06, -2.12, -0.01], [0.04, -0.08, -2.16]]}, {"site": "O5", "mean": -2.4, "tensor": [[-2.27, 0.23, 0.05], [0.13, -2.56, -0.25], [-0.03, -0.34, -2.37]]}, {"site": "O6", "mean": -2.51, "tensor": [[-2.58, 0.04, -0.13], [0.27, -2.66, 0.32], [0.09, 0.39, -2.28]]}, {"site": "O7", "mean": -2.37, "tensor": [[-1.89, 0.01, -0.11], [0.3, -2.68, -0.26], [0.12, -0.29, -2.53]]}, {"site": "O8", "mean": -2.42, "tensor": [[-2.71, -0.14, -0.47], [-0.22, -2.04, -0.19], [-0.23, -0.02, -2.51]]}, {"site": "O9", "mean": -2.38, "tensor": [[-1.9, 0.11, -0.08], [-0.16, -3.03, -0.07], [-0.03, -0.25, -2.2]]}, {"site": "O10", "mean": -2.35, "tensor": [[-2.16, -0.04, 0.08], [-0.1, -2.8, 0.04], [0.17, 0.09, -2.1]]}, {"site": "O11", "mean": -2.43, "tensor": [[-2.23, 0.17, 0.09], [0.44, -2.72, -0.39], [0.06, -0.31, -2.35]]}, {"site": "O12", "mean": -2.29, "tensor": [[-2.02, -0.1, -0.33], [-0.21, -1.99, -0.28], [-0.5, -0.15, -2.87]]}, {"site": "O13", "mean": -2.52, "tensor": [[-2.72, 0.38, -0.25], [0.53, -2.73, 0.18], [-0.07, 0.03, -2.1]]}, {"site": "O14", "mean": -2.52, "tensor": [[-2.39, 0.19, 0.05], [0.32, -2.97, -0.62], [-0.12, -0.15, -2.21]]}, {"site": "O15", "mean": -2.23, "tensor": [[-2.69, -0.28, -0.08], [-0.27, -1.93, 0.09], [0.29, 0.01, -2.07]]}, {"site": "O16", "mean": -2.38, "tensor": [[-2.1, 0.03, 0.17], [-0.05, -2.21, 0.22], [-0.01, 0.25, -2.83]]}, {"site": "O17", "mean": -2.48, "tensor": [[-2.77, -0.34, -0.17], [-0.34, -2.41, -0.24], [-0.18, -0.25, -2.26]]}, {"site": "O18", "mean": -2.18, "tensor": [[-2.2, 0.16, 0.22], [-0.35, -1.78, 0.22], [0.35, 0.05, -2.58]]}, {"site": "O19", "mean": -2.54, "tensor": [[-2.86, -0.01, 0.57], [0.1, -2.27, 0.02], [0.35, 0.17, -2.5]]}, {"site": "O20", "mean": -2.58, "tensor": [[-2.87, 0.5, -0.27], [0.28, -2.65, 0.16], [-0.05, -0.05, -2.24]]}, {"site": "O21", "mean": -2.3, "tensor": [[-2.31, -0.51, 0.38], [-0.25, -2.44, 0.35], [0.16, 0.34, -2.16]]}, {"site": "O22", "mean": -2.6, "tensor": [[-2.68, 0.03, 0.2], [-0.17, -2.87, 0.22], [0.28, 0.27, -2.24]]}, {"site": "O23", "mean": -2.37, "tensor": [[-2.75, 0.24, -0.33], [-0.03, -2.29, 0.13], [-0.28, 0.01, -2.08]]}, {"site": "O24", "mean": -2.37, "tensor": [[-2.8, 0.17, 0.44], [-0.04, -2.22, 0.18], [-0.02, 0.13, -2.09]]}], "infrared_active_frequencies_cm-1": [159, 166, 170, 172, 174, 175, 179, 189, 190, 194, 198, 199, 204, 210, 212, 213, 232, 237, 240, 241, 242, 246, 250, 254, 255, 258, 264, 266, 269, 271, 306, 306, 309, 313, 314, 316, 322, 323, 325, 327, 328, 331, 339, 344, 345, 353, 356, 358, 361, 366, 368, 369, 370, 373, 375, 379, 380, 383, 387, 389, 392, 396, 398, 404, 406, 409, 411, 416, 417, 419, 421, 425, 426, 428, 432, 436, 437, 439, 445, 448, 450, 455, 458, 461, 462, 479, 484, 487, 493, 495, 499, 503, 504, 509, 512, 519, 527, 528, 529, 549, 551, 557, 570, 576, 583, 594, 616, 622, 628, 633, 634, 644, 653, 658, 666, 671, 675], "permittivity_that_each_adds": [0.06, 0.01, 0.01, 0.01, 0.01, 0.0, 0.05, 0.0, 0.01, 0.01, 0.0, 0.01, 0.11, 0.05, 0.06, 0.05, 0.06, 0.04, 0.04, 0.02, 0.02, 0.0, 0.03, 0.03, 0.02, 0.05, 0.01, 0.01, 0.03, 0.01, 0.03, 0.18, 0.02, 0.02, 0.03, 0.01, 0.02, 0.03, 0.01, 0.02, 0.01, 0.11, 0.02, 0.06, 0.07, 0.09, 0.11, 0.06, 0.31, 0.05, 0.08, 0.53, 0.06, 0.3, 0.19, 0.17, 0.07, 0.27, 0.06, 0.24, 0.17, 0.21, 0.21, 0.32, 0.09, 0.77, 0.72, 0.05, 0.2, 0.33, 0.47, 0.08, 0.2, 0.12, 0.38, 0.02, 0.46, 0.18, 0.01, 0.02, 0.02, 0.02, 0.19, 0.02, 0.07, 0.04, 0.01, 0.01, 0.01, 0.01, 0.01, 0.02, 0.0, 0.03, 0.01, 0.0, 0.02, 0.0, 0.0, 0.01, 0.0, 0.02, 0.0, 0.0, 0.0, 0.0, 0.04, 0.02, 0.04, 0.02, 0.02, 0.01, 0.01, 0.0, 0.0, 0.01, 0.0], "other_optical_frequencies_cm-1": [], "highest_polar_longitudinal_frequency_cm-1": 738}, "ground_state": {"method": "r²SCAN+U", "program": "dft", "energy_above_hull_meV_per_atom": 13, "magnetic_order": "ferromagnetic", "kind_of_order_is_decided_in_this_method": false}, "notes_on_the_results": {"notes": ["Of the 9.74 that the ions add to the mean permittivity, 0.77 comes from the vibration at 409 cm⁻¹ (kinetic energy 79% O and 16% V). The lowest vibration that adds 0.1 or more is at 204 cm⁻¹ (55% V, 27% Sc and 18% O), and adds 0.11. The polar vibrations' mean frequency, weighted by what each adds and taken over inverse squares, is 368 cm⁻¹.", "The lowest optical vibration's kinetic energy is 64% V, 20% Sc and 16% O, and the highest one's 90% O.", "Where the gap without exact exchange is narrow or closed, as it is here, HSE06's electronic permittivity can be far off.", "For comparison, the crystal was relaxed again and calculated wholly in PBEsol, with a U of 2.4 eV on V. Its volume there is 1.2% smaller. Its gap on the k-mesh is then 1.03 eV. That gives a mean electronic permittivity of 5.79 and a static one of 16.0, with the lowest vibration at 144 cm⁻¹. That relaxation, and any run in PBEsol with phonons or Berry phases, count in this record's times, but not in its values.", "The remaining notes are on the crystal's structure and ground state.", "The magnetic order is undecided, since the lowest states are too close to rank with confidence.", "The gap depends on the order: in r²SCAN+U and on the same k-points, another state, with opposed spins and no net moment, has a gap that is 0.09 eV wider."]}, "run_times": {"this_property": ["r²SCAN+U finite-difference Γ-point phonons with their ground state (40 atoms, 4×4×4 k-mesh, spin-polarised): 11 min on one H100 GPU.", "r²SCAN+U single point with Berry-phase polarisation, 92 runs (40 atoms, 5×5×5 k-mesh, spin-polarised): 10 to 12 s each on one H100 GPU, summing to 16 min.", "r²SCAN+U single point with Berry-phase polarisation, 149 runs (40 atoms, 5×5×5 k-mesh, spin-polarised): 1.8 to 12 min each on 16 vCPUs, summing to 8.5 h.", "HSE06 single point (40 atoms, 3×3×3 k-mesh, spin-polarised): 98 min on 16 vCPUs (AMD EPYC).", "HSE06 DFPT permittivity and Born charges with their ground state (40 atoms, 3×3×3 k-mesh, further k-points of its own for the field's response, spin-polarised): 43 min on 32 vCPUs (AMD EPYC).", "PBEsol+U single point, 2 runs (40 atoms, 3×3×3 k-mesh, spin-polarised): 76 to 80 s each on 4 vCPUs.", "PBEsol+U single point (40 atoms, 96 k-points, spin-polarised): 77 s on 16 vCPUs (AMD EPYC).", "PBEsol+U search for the lowest filling of the orbitals (40 atoms, 8 k-points, spin-polarised, light settings): 6.7 min on 4 vCPUs (Intel Xeon Platinum 8488C).", "PBEsol+U relaxation (40 atoms, 3×3×3 k-mesh, spin-polarised, 6 steps): 67 s on 16 vCPUs (AMD EPYC).", "PBEsol+U single point with band energies, 2 runs (40 atoms, 96 k-points, spin-polarised): 1.8 min (bands at 45 k-points) and 2.1 min (bands at 121 k-points) on 16 vCPUs (AMD EPYC).", "PBEsol+U DFPT Γ-point phonons, permittivity and Born charges with their ground state (40 atoms, 4×4×4 k-mesh, further k-points of its own for the field's response, spin-polarised): 85 s on one H100 GPU.", "Together these used 188 vCPU-hours and 29 min of an H100."]}}